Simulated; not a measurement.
{"formula": "Ba4BiScTi4O15", "space_group": "Cmmm", "property": "refractive index and optical absorption", "method": {"name": "r²SCAN with spin–orbit coupling, by independent particles, with the shift that would give HSE06's gap without the coupling, and without excitons, local fields or phonons", "program": "dft", "known_error": "In our tests it missed 15 measured gaps of compounds of Tl, Pb or Bi by 0.4 eV on average, mostly too low, and eight refractive indices were 4% too high."}, "notes": ["Each transition is smeared by 0.1 eV, which limits how well an onset is placed.", "The onsets share the error of HSE06's gap. In our tests on 25 oxides of early transition metals to which it gave 2 to 4 eV, HSE06 missed the measured gap, mostly an edge of absorption, by 0.4 eV on average, and was usually too wide.", "The remaining notes are on the crystal's structure and ground state.", "With spin–orbit coupling a gap in r²SCAN is usually too narrow, so it needn't be nearer the real one than the gap without."], "values": {"refractive_index_at_long_wavelengths": 2.37, "electronic_permittivity": 5.62, "refractive_index_at_589_nm": 2.49, "refractive_index_at_589_nm_by_polarisation": {"along a": 2.48, "along b": 2.5, "along c": 2.49}, "birefringence_at_long_wavelengths": 0.017, "birefringence_at_589_nm": 0.019, "abbe_number": 14, "onset_of_direct_absorption_at_1_per_μm_eV": 3.38, "onset_above_band_gap_eV": 0.39, "onset_of_direct_absorption_at_10_per_μm_eV": 3.65, "direct_absorption_at_589_nm_per_μm": 0, "efficiency_of_an_ideal_solar_cell_0.5_μm_thick_by_direct_absorption_percent": 1.5}, "structure": {"cell": {"a": 5.685, "b": 28.191, "c": 4.002}, "sites": [["Ba", "4i", 0, 0.2001, 0], ["Ba", "4i", 0, 0.3998, 0], ["Bi", "2a", 0, 0, 0], ["Sc", "2c", 0.5, 0, 0.5], ["Ti", "4j", 0, 0.0996, 0.5], ["Ti", "4j", 0, 0.3, 0.5], ["O", "2b", 0.5, 0, 0], ["O", "4f", 0.25, 0.25, 0.5], ["O", "4i", 0, 0.0979, 0], ["O", "4i", 0, 0.2999, 0], ["O", "8q", 0.2292, 0.0499, 0.5], ["O", "8q", 0.2476, 0.35, 0.5]], "relaxed_in": "r²SCAN", "starting_structure": "a calculated one from the Alexandria database"}, "ground_state": {"method": "r²SCAN", "program": "dft", "energy_above_hull_meV_per_atom": 55, "magnetic_order": "none"}, "notes_on_the_results": {"notes": ["Every transition is moved up by 1.07 eV, which without the coupling would make the least direct gap 3.53 eV, as in HSE06. The coupling narrows r²SCAN's least direct gap by 0.15 eV, to 2.31 eV, which the shift makes 3.38 eV. It narrows r²SCAN's band gap by 0.46 eV, and the same change turns the 3.45 eV in HSE06 into 2.99 eV. The calculated cell is nearly 5 copies of a smaller one, whose bands it folds together, so the least direct gap here may be an indirect gap of that smaller cell.", "Up to 10 eV, the mean ε₂, smoothed by 0.1 eV, has peaks of 7.7 at 5.5 eV and 4.8 at 8.4 eV.", "Sunlight (AM1.5G) offers 1.9 mA/cm² above the band gap of 2.99 eV, of which a film 500 nm thick on a mirror, with no reflection at its front, absorbs 0.6 by direct transitions. With only the radiative loss of a perfect absorber with that gap, a film's efficiency would be 1.5%. With so indirect a gap a real film also absorbs with a phonon's help, as silicon does, and could be far more efficient.", "Without the coupling, by the same functional and shift, absorption would reach 1 per μm at 3.66 eV, which is 0.21 eV above its band gap of 3.45 eV; the index at 589 nm would be 2.44; the Abbe number would be 17.5; a film's efficiency would be 0.7%.", "HSE06's own gap with the coupling is 2.73 eV, where this spectrum takes 2.99.", "The remaining notes are on the crystal's structure and ground state.", "Without spin–orbit coupling, a wide gap in r²SCAN of an oxide of Bi is typically within about 10% of the measured edge of absorption."]}, "run_times": {"this_property": ["r²SCAN single point (25 atoms, 30 k-points): 12 s on 4 vCPUs (AMD EPYC).", "HSE06 single point with band energies (25 atoms, 30 k-points, bands at 6 k-points): 28 s on 16 vCPUs (AMD EPYC).", "r²SCAN+SOC single point with band energies (25 atoms, 30 k-points, with a search for the band edges over many further k-points): 34 s on 16 vCPUs (AMD EPYC).", "r²SCAN+SOC single point with independent-particle optics (25 atoms, 50 k-points, 1,350-point k-mesh for the optics, 436 bands): 20 min on 16 vCPUs (AMD EPYC).", "r²SCAN single point with independent-particle optics (25 atoms, 50 k-points, 1,350-point k-mesh for the optics, 218 bands): 2.0 min on 16 vCPUs (AMD EPYC).", "r²SCAN single point with independent-particle optics (25 atoms, 50 k-points, 218 bands, k·p interpolation between the k-points): 2.3 min on 4 vCPUs (AMD EPYC).", "Together these used 6.2 vCPU-hours."]}}